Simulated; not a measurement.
{"series": "RuHCl3* → RuCl3* + H*, on the clean faces of conductors", "what_changes": "the face", "about": "These values are gathered from the members' own records, and the series may have further members that aren't given here. A pair of members is compared in the methods that have both. The methods disagree on it if two put it in opposite orders, each by more than any stated margin, and it's otherwise too close to tell if one is within that margin. Signs are counted likewise. A percentage is null where the mean size is within the margin. Agreement between methods doesn't show that they're right.", "quantities": [{"quantity": "the reaction's energy, in eV", "methods_and_checks": ["Plane-wave PAW DFT. rev-vdW-DF2 made the structures and vibrations, from starts that learned potentials proposed, and r²SCAN+rVV10, optB88-vdW and RPBE are single points on those structures. optB88-vdW is close kin to rev-vdW-DF2, so their agreement shows little, and RPBE has no dispersion, so it binds large fragments too weakly. A star marks what is adsorbed. Each fragment is alone in its cell on a clean face, where a film that grows is crowded and rough. Energies are electronic, with no zero-point energy unless they say so. Against 9 binding energies of H, O and small molecules on Ru, Rh and Ir, derived from measurements, the mean absolute error was 0.33 eV (29% of the mean size) in rev-vdW-DF2, 0.49 (43%) in r²SCAN+rVV10, 0.33 (29%) in optB88-vdW and 0.29 (25%) in RPBE. In rev-vdW-DF2, all of them were too strong. RPBE's error is mostly that of NH₃ and two alkanes, which it binds too weakly or not at all. In rev-vdW-DF2, 7 differences between them of over 0.2 eV (0.61 on average) were 25% off, and 100% had the right sign. So rev-vdW-DF2 missed our pass mark (0.2 eV and 25%, with differences under 50% off and 85% right in sign). Trends between faces are barely tested. No measured case had a halogen, a precursor or a large ligand, or was on Mo or a compound. In all 26 whole reactions that were checked against tabulated enthalpies (of metal halides, carbonyls and RuO₄), all four methods put the way from the gaseous precursor to the film too far uphill, by a mean 1.6 to 1.9 eV a molecule (47% to 57% of the mean size). Their spread doesn't show this error, and how it's shared among the steps is unknown."], "members": [{"member": "Ru(0001)", "rev-vdW-DF2": 0.18, "r²SCAN+rVV10": 0.3, "optB88-vdW": 0.2, "RPBE": 0.16}, {"member": "RuAl(100)", "note": "RuCl3* is 0.34 eV higher in rev-vdW-DF2 in the lowest pose found with no bond past the usual limit.", "rev-vdW-DF2": 0.8, "r²SCAN+rVV10": 1.12, "optB88-vdW": 0.71, "RPBE": 0.67}, {"member": "RuAl(110)", "rev-vdW-DF2": 0.13, "r²SCAN+rVV10": 0.03, "optB88-vdW": 0.22, "RPBE": 0.25}], "agreement": {"margin": 0.05, "all methods but RPBE": {"on_each_member's_sign": {"agree": 2, "disagree": 0, "too_close_to_tell": 1}, "on_each_pair's_order": {"agree": 2, "disagree": 0, "too_close_to_tell": 1}}, "all methods": {"on_each_member's_sign": {"agree": 2, "disagree": 0, "too_close_to_tell": 1}, "on_each_pair's_order": {"agree": 2, "disagree": 1}}, "r²SCAN+rVV10 against rev-vdW-DF2": {"on_each_member's_sign": {"agree": 2, "disagree": 0, "too_close_to_tell": 1}, "on_each_pair's_order": {"agree": 2, "disagree": 0, "too_close_to_tell": 1}, "mean_difference": 0.113, "mean_absolute_difference_as_percent_of_the_mean_size": 48.6, "mean_absolute_difference_in_changes_between_members_as_percent_of_their_mean_size": 62.7}, "optB88-vdW against rev-vdW-DF2": {"on_each_member's_sign": {"agree": 3, "disagree": 0}, "on_each_pair's_order": {"agree": 2, "disagree": 0, "too_close_to_tell": 1}, "mean_difference": 0.00667, "mean_absolute_difference_as_percent_of_the_mean_size": 18.0, "mean_absolute_difference_in_changes_between_members_as_percent_of_their_mean_size": 26.9}, "RPBE against rev-vdW-DF2": {"on_each_member's_sign": {"agree": 3, "disagree": 0}, "on_each_pair's_order": {"agree": 2, "disagree": 0, "too_close_to_tell": 1}, "mean_difference": -0.01, "mean_absolute_difference_as_percent_of_the_mean_size": 24.3, "mean_absolute_difference_in_changes_between_members_as_percent_of_their_mean_size": 37.3}}}, {"quantity": "the barrier, as the rise from the reactants to the highest of them, the top and the products, in eV", "methods_and_checks": ["Plane-wave PAW DFT. rev-vdW-DF2 made the structures and vibrations, from starts that learned potentials proposed, and r²SCAN+rVV10, optB88-vdW and RPBE are single points on those structures. optB88-vdW is close kin to rev-vdW-DF2, so their agreement shows little, and RPBE has no dispersion, so it binds large fragments too weakly. A star marks what is adsorbed. Each fragment is alone in its cell on a clean face, where a film that grows is crowded and rough. Energies are electronic, with no zero-point energy unless they say so. Against 15 barriers of small molecules on Ru, Rh, Ir and NiAl, derived from measurements (three are those of functionals that match molecular beams, one of them RPBE), the mean absolute error was 0.41 eV (46% of the mean size) in rev-vdW-DF2, 0.50 (55%) in r²SCAN+rVV10, 0.35 (39%) in optB88-vdW and 0.16 (18%) in RPBE. On average rev-vdW-DF2 put the 7 from the gas 0.56 eV (77%) too low, the 5 splittings on the surface 0.29 eV (31%) too low and the 3 recombinations 0.28 eV (22%) too high. In rev-vdW-DF2, 29 differences between them of over 0.2 eV (0.87 on average) were 58% off, and 86% had the right sign. So rev-vdW-DF2 missed our pass mark (0.2 eV and 25%, with differences under 50% off and 85% right in sign). RPBE met it. Trends between faces are barely tested. No measured case had a halogen, a precursor or a large ligand, or was on Mo or a silicide. In all 26 whole reactions that were checked against tabulated enthalpies (of metal halides, carbonyls and RuO₄), all four methods put the way from the gaseous precursor to the film too far uphill, by a mean 1.6 to 1.9 eV a molecule (47% to 57% of the mean size). Their spread doesn't show this error, and how it's shared among the steps is unknown."], "members": [{"member": "Ru(0001)", "rev-vdW-DF2": 0.46, "r²SCAN+rVV10": 0.55, "optB88-vdW": 0.47, "RPBE": 0.46}, {"member": "RuAl(100)", "note": "RuCl3* is 0.34 eV higher in rev-vdW-DF2 in the lowest pose found with no bond past the usual limit.", "rev-vdW-DF2": 1.28, "r²SCAN+rVV10": 1.44, "optB88-vdW": 1.31, "RPBE": 1.32}, {"member": "RuAl(110)", "rev-vdW-DF2": 0.33, "r²SCAN+rVV10": 0.16, "optB88-vdW": 0.46, "RPBE": 0.51}], "agreement": {"margin": 0.05, "all methods but RPBE": {"on_each_member's_sign": {"agree": 3, "disagree": 0}, "on_each_pair's_order": {"agree": 2, "disagree": 0, "too_close_to_tell": 1}}, "all methods": {"on_each_member's_sign": {"agree": 3, "disagree": 0}, "on_each_pair's_order": {"agree": 2, "disagree": 0, "too_close_to_tell": 1}}, "r²SCAN+rVV10 against rev-vdW-DF2": {"on_each_member's_sign": {"agree": 3, "disagree": 0}, "on_each_pair's_order": {"agree": 3, "disagree": 0}, "mean_difference": 0.0267, "mean_absolute_difference_as_percent_of_the_mean_size": 20.3, "mean_absolute_difference_in_changes_between_members_as_percent_of_their_mean_size": 34.7}, "optB88-vdW against rev-vdW-DF2": {"on_each_member's_sign": {"agree": 3, "disagree": 0}, "on_each_pair's_order": {"agree": 2, "disagree": 0, "too_close_to_tell": 1}, "mean_difference": 0.0567, "mean_absolute_difference_as_percent_of_the_mean_size": 8.2, "mean_absolute_difference_in_changes_between_members_as_percent_of_their_mean_size": 12.6}, "RPBE against rev-vdW-DF2": {"on_each_member's_sign": {"agree": 3, "disagree": 0}, "on_each_pair's_order": {"agree": 2, "disagree": 0, "too_close_to_tell": 1}, "mean_difference": 0.0733, "mean_absolute_difference_as_percent_of_the_mean_size": 10.6, "mean_absolute_difference_in_changes_between_members_as_percent_of_their_mean_size": 18.9}}}]}